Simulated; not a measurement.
{"formula": "Sc5Rh4Si6", "space_group": "Immm", "property": "Bader charges", "method": {"name": "r²SCAN, with Bader's analysis of the density", "program": "our DFT code", "known_error": "In our tests on over 100 crystals, our DFT code's and VASP's mean charges of an element differed by 0.01 e in the median, and by about 0.3 e at most, in perchlorates, where our DFT code's match a calculation with all the electrons."}, "notes": ["Sites are numbered by element in the order of the structure's list, and are given only where an element's atoms differ by 0.05 e or more.", "A Bader charge is not an oxidation state: in a salt it's usually smaller, and in an alloy it also counts how the atoms share the space.", "Our own script averages the atoms' charges, and gives any maximum of the density on a bond between two like atoms of a non-metal or metalloid to those atoms.", "Electrons between the atoms, as in an electride, count as an atom's unless the density has a maximum there."], "structure": {"cell": {"a": 3.996, "b": 9.263, "c": 13.247}, "sites": [["Sc", "2a", 0, 0, 0], ["Sc", "4h", 0, 0.1728, 0.5], ["Sc", "4i", 0, 0, 0.274], ["Rh", "8l", 0, 0.2662, 0.1704], ["Si", "4j", 0.5, 0, 0.4112], ["Si", "8l", 0, 0.366, 0.3466]], "relaxed_in": "r²SCAN", "starting_structure": "a calculated one, made by putting other elements into a structure from the Materials Project or the Crystallography Open Database and relaxing it with the learned potential PET-OMat"}, "values": {"mean_charges_e": {"Sc": 1.59, "Rh": -1.32, "Si": -0.44}, "charges_of_unlike_sites_e": {"Sc1": 1.63, "Sc2": 1.56, "Sc3": 1.59, "Si1": -0.79, "Si2": -0.27}, "mean_basin_volumes_Å3": {"Sc": 11.0, "Rh": 20.9, "Si": 17.7}}, "ground_state": {"method": "r²SCAN", "program": "our DFT code", "energy_above_hull_meV_per_atom": 8, "magnetic_order": "none"}, "run_times": {"this_property": ["Our DFT code, r²SCAN single point with Bader charges (15 atoms, 432 k-points): 16 s on 16 vCPUs (AMD EPYC)."]}}